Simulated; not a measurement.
{"property": "core-level binding energies and their shifts (XPS)", "molecule": "iPrOH", "molecule_name": "isopropanol", "structure_from": "One conformer of a single free molecule, which r²SCAN+rVV10 in our DFT code relaxed from the learned potential OrbMol's. Some such vapours are largely dimers, and some of these compounds may never have been made.", "series": ["Core levels of water and the alcohols, ROH, as free molecules, changing the group R"], "definition": "A binding energy is the energy that takes one electron out of that atom's core shell, with the other electrons relaxed and the nuclei held, as in the main line of an X-ray photoelectron spectrum (XPS). It counts from the vacuum level. A shift is this line less the other, so that a positive one is a higher binding energy. Its initial-state part is the change in the depth of the shell's Kohn–Sham level without a hole, and its final-state part is the rest, which is negative where the hole is better screened. Satellites, multiplets and vibrations are left out.", "method": "Plane-wave PAW DFT in VASP 6.6.1, in r²SCAN, HSE06, RPBE and PBEsol, all on that one structure, with a cutoff of 450 eV, real-space projectors, Gaussian smearing of 0.05 eV and a cube 15 Å wide, with the Coulomb kernel cut off. The PAW files are C, O and H. Each energy is the difference of two self-consistent total energies, with and without the hole (ΔSCF). The hole is spherical and has no spin, and the rest of the core is frozen. The runs have no spin. The electron leaves the molecule. With a hole the bands' fillings are held, with few or no empty bands, so VASP's warnings of too few bands and of their order are expected. The energy is minimised until a step gains under 3 meV, or for at most 40 steps (twice, if those still gain over 30), in PBEsol from the ground state's orbitals, and then in each other functional from the last one's. That aims at the state which grows out of the ground state, though where the hole pulls an empty level down, electrons can drift into it. Charges are Bader's, from critic2, and count the hole's own. They're only a rough guide to a shift, since a hole makes its atom's basin swell, and the border between two atoms of one element moves easily.", "scale": "The calculation gives only differences, so each functional is made to match one measured line of each element, which no shift depends on: C 1s at 290.84 eV in CH4 gas (as given by Wang and Chong, 2025); O 1s at 539.9 eV in H2O gas (as given by Ozaki et al., 2016).", "known_errors": "Our lab check was on free molecules. r²SCAN missed 90 measured shifts between two gases or two atoms of one by 0.14 eV on average, or 7% of their mean size (HSE06 by 0.16 eV, RPBE by 0.21 eV and PBEsol by 0.17 eV), and by 0.8 at most, and had the right sign in 86 of the 86 of 0.2 eV or more. That met our own marks. On the molecules by which we chose the PAW files, r²SCAN's shifts differed on average from those of all-electron PySCF, whose whole core relaxes, by 0.05 eV for C (1%; 10 molecules; 0.03 eV in the final-state part alone) and 0.03 eV for O (2%; 8 molecules; 0.05 eV in the final-state part alone). A line also depends on its structure: bonds 0.02 Å shorter moved one molecule's Hf 4f by 0.22 eV.", "second_code": "PySCF repeated the shifts on the same structures, also with a spherical hole that has no spin, but always in the line's own shell, and with the whole core relaxed. Its r²SCAN has all electrons, scalar relativity (X2C), and Dyall's triple-zeta basis, with its core functions on the hole's atom. That missed 84 of our check's measured shifts by 0.14 eV on average, or 7%, where VASP's r²SCAN missed them by 0.13. Its CCSD(T) correlates the valence of a Hartree–Fock state, in which our own script holds the hole as a fixed potential. It has no relativity, and def2-TZVP, which is uncontracted on the hole's atom. That missed 59 of our check's measured shifts by 0.07 eV on average, or 3%, where VASP's r²SCAN missed them by 0.10.", "lines": [{"line": "C 1s", "atom": "C1", "which_is": "C bonded to 3 H and C", "atoms_like_it_with_itself": 2, "bond_lengths_ang": {"H": [1.09, 1.09, 1.09], "C": [1.51]}, "binding_energy_eV": {"r²SCAN": 290.56, "HSE06": 290.57, "RPBE": 290.53, "PBEsol": 290.59}, "shifts": [{"from": "free CH4's C bonded to 4 H", "eV": {"r²SCAN": -0.28, "HSE06": -0.27, "RPBE": -0.31, "PBEsol": -0.25}, "initial-state_part_in_r²SCAN_eV": 0.18, "final-state_part_in_r²SCAN_eV": -0.46}], "that_shift_in_PySCF": {"eV": {"r²SCAN": -0.29, "CCSD(T)": -0.27}}, "in_r²SCAN": {"bader_charge_without_and_with_the_hole_e": [0.06, -1.1], "range_of_the_like_atoms'_initial-state_shifts_from_this_one_eV": [0.0, 0.18]}}, {"line": "C 1s", "atom": "C2", "which_is": "C bonded to H, O and 2 C", "atoms_like_it_with_itself": 1, "bond_lengths_ang": {"H": [1.1], "O": [1.43], "C": [1.51, 1.52]}, "binding_energy_eV": {"r²SCAN": 292.25, "HSE06": 292.3, "RPBE": 292.17, "PBEsol": 292.31}, "shifts": [{"from": "free CH4's C bonded to 4 H", "eV": {"r²SCAN": 1.41, "HSE06": 1.46, "RPBE": 1.33, "PBEsol": 1.47}, "initial-state_part_in_r²SCAN_eV": 2.02, "final-state_part_in_r²SCAN_eV": -0.61}], "that_shift_in_PySCF": {"eV": {"r²SCAN": 1.38, "CCSD(T)": 1.35}}, "in_r²SCAN": {"bader_charge_without_and_with_the_hole_e": [0.55, -0.59]}}, {"line": "O 1s", "atom": "O3", "which_is": "O bonded to H and C", "atoms_like_it_with_itself": 1, "bond_lengths_ang": {"H": [0.96], "C": [1.43]}, "binding_energy_eV": {"r²SCAN": 538.5, "HSE06": 538.49, "RPBE": 538.46, "PBEsol": 538.56}, "shifts": [{"from": "free H2O's O bonded to 2 H", "eV": {"r²SCAN": -1.4, "HSE06": -1.41, "RPBE": -1.44, "PBEsol": -1.34}, "initial-state_part_in_r²SCAN_eV": -0.25, "final-state_part_in_r²SCAN_eV": -1.15}], "that_shift_in_PySCF": {"eV": {"r²SCAN": -1.38, "CCSD(T)": -1.27}}, "in_r²SCAN": {"bader_charge_without_and_with_the_hole_e": [-1.24, -0.73]}}], "agreement_of_the_functionals": {"shifts_whose_sign_they_agree_on": 3, "shifts_whose_sign_they_disagree_on": 0, "their_mean_span": "0.10 eV, or 10% of the shifts' mean size"}, "structure": {"about": "In Å. The atoms with lines are numbered.", "atoms": ["C1 0.00 0.00 0.00", "C2 0.37 -1.45 -0.20", "O3 1.66 -1.62 0.40", "C -0.64 -2.40 0.42", "H -0.08 0.22 1.07", "H 0.76 0.65 -0.43", "H -0.96 0.22 -0.47", "H 0.45 -1.66 -1.28", "H -0.34 -3.44 0.28", "H -0.73 -2.21 1.49", "H -1.62 -2.27 -0.05", "H 1.90 -2.55 0.34"]}, "run_times": ["a molecule's ground state and core hole in PySCF, in r²SCAN, 3 runs (12 atoms): 80 to 130 s each on 16 vCPUs (AMD EPYC, Intel Xeon).", "a molecule's ground state and core hole in PySCF, in CCSD(T), 3 runs (12 atoms): 184 to 248 s each on 16 vCPUs (AMD EPYC, Intel Xeon)."]}